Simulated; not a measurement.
{"formula": "HgCd2S3", "space_group": "Cmc2_1", "property": "point defect", "of": {"defect": "La on Hg's site"}, "method": {"name": "HSE06 supercell at one k-point, with the atoms held where r²SCAN+rVV10 left them after a search in PBEsol, and corrected for its size", "program": "VASP 6.6.1, with our DFT code for the band gap and the permittivities, and pydefect 0.10.1 for the correction"}, "notes": ["Charges from +1 to −1 were calculated, in a supercell of 48 atoms whose images lie 9.9 Å apart. There, at one mean-value k-point, away from Γ, VASP relaxed eleven defect structures with PBEsol, and then, with r²SCAN+rVV10, the best at each charge that the defect held. A relaxation stops, often at its first step in the second functional, once it is predicted to gain under 4 meV more in the first or 8 meV in the second, and that gain is counted. One that runs out of steps may have up to 50 meV left. The size correction (after Kumagai and Oba) uses a static permittivity of 11.0 to 12.2 by axis.", "Only the nearest neighbours are listed, so longer bonds may be left out.", "A shallow level's depth isn't the hybrid's own, since the model takes its mass and permittivity from the study in r²SCAN.", "The remaining notes are on the crystal's structure and ground state.", "Without spin–orbit coupling, a narrow gap in r²SCAN+rVV10 of a compound of Sb, Te, Hg or Tl can be too wide as well as too narrow."], "caution": "Some of these results are doubtful; see the notes after them.", "structure": {"cell": {"a": 12.447, "b": 7.189, "c": 6.767}, "sites": [["Hg", "4a", 0, 0.1678, 0], ["Cd", "8b", 0.1669, 0.3331, 0.4997], ["S", "4a", 0, 0.1683, 0.6216], ["S", "8b", 0.1679, 0.3351, 0.125]], "relaxed_in": "r²SCAN+rVV10", "starting_structure": "a calculated one from the Alexandria database"}, "values": {"host_band_gap_eV": 1.61, "stable_charges": [1, 0], "transition_levels": [{"charges": "+1/0", "above_valence_band_eV": 1.6, "below_conduction_band_eV": 0.01, "kind": "shallow donor"}]}, "ground_state": {"method": "r²SCAN+rVV10", "program": "our DFT code", "energy_above_hull_meV_per_atom": 17, "magnetic_order": "none"}, "notes_on_the_results": {"notes": ["VASP then ran HSE06 on two of the defect's structures and on the perfect cell, with the atoms held. Those are the states that were stable in r²SCAN or might become so, with any other spin that lay lowest in PBEsol but that neither of the two could hold, and the hybrid hasn't tested any other charge. The valence-band top is the perfect cell's highest level, moved by r²SCAN's step from its k-point to the true top, and the gap of 1.6 eV is HSE06's by our DFT code. These values leave out spin–orbit coupling, which narrows the ground state's gap by 0.02 eV.", "As the Fermi level rises through the gap, the defect's charge goes from +1 to 0. (+1/0) is shallow: no deeper state of its electron was found, and a hydrogen-like model with a calculated band mass of 0.13 free-electron masses binds it by roughly 0.014 eV. No negative state was found to be stable in the gap.", "Counting from the valence-band top, the study from r²SCAN+rVV10's energies, in the same gap, has (+1/0) shallow, about 0.014 eV from the conduction-band bottom by a hydrogen-like model.", "At a charge of +1, it has 4 S at 2.75 to 2.78 Å, where Hg had 4 S at 2.56 Å.", "In HSE06 some of the charge is in a band at a charge of 0, so that state is left out.", "Where La has a partly filled d or f shell, its levels are less sure, since its structures and spins come from semilocal functionals, and a hybrid too can misplace such a shell. At a charge of −1 the extra electrons spread widely from each of the search's usual starting structures that settled in PBEsol, whose conduction band lies too low. So four distorted starting structures were relaxed again at a k-point where that band lies 0.90 eV higher. The lowest structure that kept those electrons localised was relaxed in r²SCAN+rVV10 at the usual k-point, and kept them there too.", "These further numbers aren't settled. A state at a charge of 0 isn't counted, since some of the charge is in a band. If it is counted, then by HSE06's own states, at +1 and 0, (+1/0) lies 0.76 eV inside the conduction band. The energy of so spread an electron depends on the cell. At its one k-point, the perfect crystal's lowest empty level lies 1.01 eV above the conduction-band bottom, and the electron gains up to 0.11 eV by exchange with itself."], "on_the_method": {"known_error": "Twenty donors' levels were 0.13 eV from measured ones on average, but the eight deeper than 0.1 eV were 0.3 off and the worst 1.2."}}, "run_times": {"this_property": ["Our DFT code, r²SCAN single point, 2 runs (12 atoms): 9 s (36 k-points) and 24 s (128 k-points) on 4 vCPUs (AMD EPYC).", "Our DFT code, r²SCAN single point with band energies, 2 runs (12 atoms, 36 k-points): 11 s (bands at 4 k-points) and 29 s (bands at 55 k-points) on 4 vCPUs (AMD EPYC).", "Our DFT code, HSE06 single point (12 atoms, 64 k-points): 2.5 min on 16 vCPUs (Intel Xeon).", "Our DFT code, r²SCAN single point with band energies (12 atoms, 64 k-points, bands at 4 k-points): 25 s on 4 vCPUs (Intel Xeon).", "Our DFT code, r²SCAN DFPT Γ-point phonons, permittivity and Born charges with their ground state (12 atoms, 96 k-points, 336-point k-mesh for the density and further k-points of its own for the field's response): 4.8 min on 16 vCPUs (Intel Xeon).", "pydefect, finite-size charge corrections, 12 runs: 2 to 3 s each on 4 vCPUs, summing to 26 s.", "Its runs, timed or not, include those on the perfect crystal, and the semilocal search for the defect's structures."]}}